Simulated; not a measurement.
{"formula": "LaCe2YS4", "space_group": "P2/m", "property": "magnetic ground state among collinear orders", "method": {"name": "r²SCAN", "program": "dft", "known_error": "On compounds of Ce, Yb and the actinides in our tests, it told rightly whether a magnet has a net moment or is an antiferromagnet in 29 of 41, and gave moments to 30 of 43 that have no magnetic order. Its competing phases and elements may have used any of our builds. Put on one zero, their energies agreed within 0.13 meV per atom in nine of ten, but about one magnetic run in fifty ended in another state."}, "notes": ["The moments are spins alone, and a site's is that within a sphere whose radius is about 0.4 of its atom's shortest bond.", "A label such as Ce1 counts that element's sites, in the structure's order.", "r²SCAN leaves the 4f electron of trivalent Ce at the Fermi level, which can make an insulator a metal. A partly filled 4f shell has several states in r²SCAN, and a calculation can end in one that is up to 0.1 eV per atom above the lowest.", "r²SCAN can give a metal moments that are too large, or that the real one lacks, and can choose the wrong order.", "The moment on Ce is the spin alone, without the orbital moment, which opposes the spin and is usually larger."], "caution": "Some of these results are doubtful; see the notes after them.", "values": {"magnetic_order": "antiferromagnetic", "kind_of_order_is_decided_in_this_method": true, "net_moment_μB_per_formula_unit": 0.0, "site_moments_μB": {"Ce1": [1.06, -1.06], "Ce2": [0.98, -0.98]}, "list_of_orders": [{"order": "the ground state's order (spins opposed in all of the Ce1–Ce1 pairs at 4.05 Å, all of the Ce2–Ce2 pairs at 4.05 Å, half of the Ce1–Ce2 pairs at 4.06 Å, all of the Ce1–Ce1 pairs at 7.03 Å and all at 7.07 Å)", "energy_meV_per_magnetic_atom": -51}, {"order": "spins opposed in all of the Ce1–Ce1 pairs at 4.05 Å, all of the Ce2–Ce2 pairs at 4.05 Å, half of the Ce1–Ce2 pairs at 4.06 Å, all of the Ce1–Ce1 pairs at 7.03 Å and none at 7.07 Å", "energy_meV_per_magnetic_atom": -33}, {"order": "spins opposed in none of the Ce1–Ce1 pairs at 4.05 Å, none of the Ce2–Ce2 pairs at 4.05 Å, none of the Ce1–Ce2 pairs at 4.06 Å, none of the Ce1–Ce1 pairs at 7.03 Å and all at 7.07 Å", "energy_meV_per_magnetic_atom": -23}, {"order": "parallel spins", "energy_meV_per_magnetic_atom": 0}]}, "structure": {"cell": {"a": 7.063, "b": 4.062, "c": 7.05, "beta": 109.32}, "sites": [["La", "1a", 0, 0, 0], ["Ce", "1f", 0, 0.5, 0.5], ["Ce", "1g", 0.5, 0, 0.5], ["Y", "1e", 0.5, 0.5, 0], ["S", "2m", 0.2633, 0, 0.7601], ["S", "2n", 0.2597, 0.5, 0.2473]], "relaxed_in": "r²SCAN", "starting_structure": "a calculated one from the Alexandria database"}, "ground_state": {"method": "r²SCAN", "program": "dft", "energy_above_hull_meV_per_atom": 12}, "notes_on_the_results": {"notes": ["By their coarse meshes of k-points, the list's energies can be several meV off.", "Spins are opposed in all of the Ce1–Ce1 pairs at 4.06 Å and in all of the Ce2–Ce2 pairs at 4.06 Å. The spins form alternating (1 1 −1) layers, 3.3 Å apart.", "This is the lowest state found from 13 collinear starts. The list's distances and energies, per Ce, are from rougher runs with fewer k-points, on the structure relaxed from parallel spins. With the two compared states relaxed and with the full k-points, this state lies 39 meV per Ce below parallel spins. The list leaves out further states, from −12.8 up."]}}